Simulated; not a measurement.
{"formula": "Cs4Mg3H10", "space_group": "Cmce", "property": "point defect", "of": {"defect": "Al on Mg's site", "site": ["Mg", "4a", 0, 0, 0]}, "method": {"name": "HSE06 supercell at one k-point, with the atoms held where r²SCAN left them after a search in PBEsol, and corrected for its size", "program": "VASP 6.6.1, with our DFT code for the band gap and the permittivities, and pydefect 0.10.1 for the correction"}, "notes": ["Charges from +1 to −1 were calculated, in a supercell of 102 atoms whose images lie 11.9 Å apart. There, at one mean-value k-point, away from Γ, VASP relaxed eleven defect structures with PBEsol, and then, with r²SCAN, the best at each charge that the defect held. A relaxation stops, often at its first step in the second functional, once it is predicted to gain under 4 meV more in the first or 8 meV in the second, and that gain is counted. One that runs out of steps may have up to 50 meV left. The size correction (after Kumagai and Oba) uses a static permittivity of 7.1 to 9.8 by axis. Of two sites it is on the one that is lowest at a charge of +1, by 0.21 eV in PBEsol. Its other charges were started only there, and on another site its levels may differ.", "Only the nearest neighbours are listed, so longer bonds may be left out.", "The remaining notes are on the crystal's structure and ground state.", "The measured crystal that matches it was made under high pressure, and may be only metastable at normal pressure.", "The gap in r²SCAN is typically 20 to 30% too narrow, by our tests."], "caution": "Some of these results are doubtful; see the notes after them.", "values": {"host_band_gap_eV": 4.27, "stable_charges": null, "transition_levels": [{"charges": "+1/0", "above_valence_band_eV": null, "below_conduction_band_eV": null}, {"charges": "0/-1", "above_valence_band_eV": null, "below_conduction_band_eV": null}]}, "structure": {"cell": {"a": 6.236, "b": 14.729, "c": 13.708}, "sites": [["Cs", "8f", 0, 0.0464, 0.3609], ["Cs", "8f", 0, 0.2459, 0.1056], ["Mg", "4a", 0, 0, 0], ["Mg", "8f", 0, 0.1168, 0.8441], ["H", "8e", 0.25, 0.3918, 0.25], ["H", "8f", 0, 0.0235, 0.1416], ["H", "8f", 0, 0.2553, 0.3535], ["H", "16g", 0.2056, 0.0945, 0.9603]], "relaxed_in": "r²SCAN", "starting_structure": "a measured one, of the deuterated compound, from the Crystallography Open Database"}, "ground_state": {"method": "r²SCAN", "program": "our DFT code", "energy_above_hull_meV_per_atom": 0, "magnetic_order": "none"}, "notes_on_the_results": {"notes": ["VASP then ran HSE06 on four of the defect's structures and on the perfect cell, with the atoms held. Those are the states that were stable in r²SCAN or might become so, and the hybrid hasn't tested any other charge. The valence-band top is the perfect cell's highest level, moved by r²SCAN's step from its k-point to the true top, and the gap of 4.3 eV is HSE06's by our DFT code.", "As the Fermi level rises through the gap, the defect's charge seems to go from +1 to 0, then −1. (+1/0) isn't settled: at a charge of 0, the study in r²SCAN, with self-interaction taken out, traps its electron, and the hybrid binds it less than that study does, and by under 0.6 eV if at all, on a structure from that study. Whatever that state's energy, the charges +1 and −1 cross 4.07 eV above the valence-band top and 0.20 eV below the conduction-band bottom, so the donor level is at least that deep. (0/−1) isn't settled: at a charge of 0, the study in r²SCAN, with self-interaction taken out, traps its electron, and the hybrid binds it less than that study does, and by under 0.6 eV if at all, on a structure from that study. The charge of −1 may not be stable at all, since the state at a charge of 0 may lie lower.", "Counting from the valence-band top, the study from r²SCAN's energies, in the same gap, has (+1/0) at 3.57 eV. That study's energy at a charge of 0 isn't plain r²SCAN's, whose self-interaction tends to spread a carrier. The trapped electron's energy is taken from its orbital, as calculated in the same structure without that carrier. Not all of that study's levels are settled.", "At a charge of +1, it has 6 H at 1.75 to 1.78 Å, where Mg had 6 H at 1.97 Å. At a charge of −1, it has 6 H at 1.87 Å, where Mg had 6 H at 1.97 Å.", "With self-interaction taken out, the study in r²SCAN traps an electron 0.70 eV from the conduction-band bottom, at a charge of 0. Methods can differ by half an eV or more on such a carrier, even on one structure.", "These further numbers aren't settled. A state at a charge of 0 isn't counted, since a carrier is bound less than in r²SCAN with its self-interaction taken out. If it is counted, then by HSE06's own states, at +1, 0 and −1, (+1/0) lies 0.33 eV below the conduction-band bottom, and (0/−1) lies 0.07 eV below the conduction-band bottom.", "No starting structure put a second electron into the first one's distortion, so a state with two may lie lower than any here, which would deepen its level or add one.", "HSE06 often makes so wide a gap too narrow, by a few tenths of an eV or, in the widest, by over 2 eV, so levels may lie further from one edge or both than is given, and one just inside the true gap may be missed."], "on_the_method": {"known_error": "Twenty donors' levels were 0.13 eV from measured ones on average, but the eight deeper than 0.1 eV were 0.3 off and the worst 1.2."}}, "run_times": {"this_property": ["Our DFT code, r²SCAN single point (34 atoms, 16 k-points): 19 s on 4 vCPUs (Intel Xeon).", "Our DFT code, HSE06 single point with band energies (34 atoms, 12 k-points, bands at 2 k-points): 2.5 min on 16 vCPUs (AMD EPYC).", "Our DFT code, r²SCAN single point with band energies (34 atoms, 40 k-points, bands at 4 k-points): 7 s on 16 vCPUs (AMD EPYC).", "Our DFT code, r²SCAN DFPT Γ-point phonons, permittivity and Born charges with their ground state (34 atoms, 16 k-points, further k-points of its own for the field's response): 74 s on 16 vCPUs (AMD EPYC).", "pydefect, finite-size charge corrections, 16 runs: 2 to 4 s each on 4 vCPUs (AMD EPYC), summing to 45 s.", "Its runs, timed or not, include those on the perfect crystal, and the semilocal search for the defect's structures."]}}